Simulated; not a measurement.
{"formula": "TaSe4", "space_group": "P4/mcc", "property": "electron–phonon coupling and superconductivity", "method": {"name": "An attempt at harmonic phonons and their coupling to the electrons by linear response in PBEsol, with spin–orbit coupling, and then at the isotropic Eliashberg equations, with an assumed μ* of 0.13, the conventional value (arXiv:cond-mat/9604124), which we take at the phonons' root mean square energy", "program": "dft"}, "notes": ["The second relaxation has no spin–orbit coupling.", "It's in PBEsol since we don't run r²SCAN's linear response with spin–orbit coupling."], "caution": "Some of these results are doubtful; see the notes after them.", "values": {"electron_phonon_coupling_lambda": null, "superconducting_temperature_K": null}, "structure": {"cell": {"a": 5.968, "c": 6.433}, "sites": [["Ta", "2a", 0, 0, 0.25], ["Se", "8m", 0.1338, 0.3333, 0]], "relaxed_in": "r²SCAN", "starting_structure": "a calculated one, made by putting other elements into a structure from the Materials Project or the Crystallography Open Database and relaxing it with the learned potential PET-OMat"}, "ground_state": {"method": "r²SCAN", "program": "dft", "energy_above_hull_meV_per_atom": 46, "magnetic_order": "none"}, "notes_on_the_results": {"notes": ["No value is given. Its phonons are real at the calculated wavevectors but come out imaginary between them, as they do in a crystal that is nearly unstable, or on a mesh that is too coarse. There were 2 runs, in which the phonons' mesh, the k-points and the Fermi surface's mesh stood for supercells of the following widths. At 13, 38 and 102 Å, some phonons came out imaginary between the calculated wavevectors, and λ was 0.81. At 18, 35 and 94 Å, some phonons came out imaginary between the calculated wavevectors, and λ was 1.24. No larger mesh was tried, by our limits on a calculation's memory and time.", "The run's numbers follow all the same. They may be far off.", "The DFT code relaxed the crystal again in PBEsol, where its volume is 4.0% smaller. Linear response gave its harmonic phonons and their coupling to the electrons, with spin–orbit coupling, on a mesh that stands for a supercell 18 Å wide. The electrons' smearing of 0.4 eV, with which the phonons were calculated, can hide a weak charge-density wave. For the sums over the Fermi surface, the phonons and their coupling were interpolated onto a much denser mesh.", "Coupling: λ = 1.24, with 0.25 states per eV per atom at PBEsol's Fermi level. The phonons that couple have a logarithmic mean of 5.1 meV and a root mean square of 9.2 meV, so λ⟨ω²⟩ = 104 meV². That product goes inversely as the mass of the atoms that move, so it weighs light atoms most, and compares the strength of scattering only between crystals of like masses. The highest phonon is 28.7 meV.", "Phonons under 4.5 meV give half of λ. By wavevector, the 13% of the zone that couples most strongly gives half. The three lowest of the 30 branches give 77%. By the atoms that move, Ta gives 0.70 and Se gives 0.54.", "Transition: the isotropic Eliashberg equations give 4.8 K with an assumed repulsion of μ* = 0.13 at the phonons' root mean square energy, 5.6 K with 0.10 and 4.1 K with 0.16. McMillan's formula gives 4.9 K, and Allen and Dynes's 5.4 K.", "The anisotropic equations, which let the gap vary over the Fermi surface as it can in a clean crystal, and follow the density of states away from the Fermi level, give 7.0 K. At a quarter of that temperature, the middle 90% of the states at the Fermi level have gaps of 0.19 to 1.65 meV, a spread of 168% of their mean.", "The coupling makes the electrons 1 + λ = 2.24 times as heavy, and with that their heat capacity over the temperature is γ = 6.64 mJ/(mol K²) per formula unit. The bands alone give a plasma energy of E = 2.8 eV and a Fermi speed of v = 0.51 × 10⁶ m/s, in the mean over directions. Without defects, the London penetration depth is then ħc√(1 + λ)/E = 106 nm. Mitrović's fit gives a superconducting gap of Δ = 0.839 meV for the isotropic transition, and so a coherence length of ħv/(πΔ(1 + λ)) = 56.9 nm.", "With an eighth of the points on the mesh for the Fermi surface, λ comes out within 1%, and the transition within 0.1 K. The full mesh's density of states is within 3% of the converged one. These numbers are from the run at 18, 35 and 94 Å. At q = (0, 0, 0.5), q = (0.5, 0, 0.5) and q = (0.5, 0.5, 0.5) in the reciprocal axes of the cell that is given, where a distortion would double the primitive cell, the phonons are merely interpolated, so an instability there could be missed. The usual correction of the interpolated phonons, from a finer mesh of k-points, couldn't be had, so they are interpolated plainly, which can put λ a fifth or more off."], "on_the_method": {"known_error": "In our tests on 11 heavy superconductors it gave 0.4 to 3.4 times the measured transition temperatures, and typically 0.8 times. Those runs had passed the checks that this one failed."}}, "run_times": {"this_property": ["PBEsol single point, 2 runs (10 atoms): 7 s (36 k-points) and 27 s (392 k-points) on 4 vCPUs (Intel Xeon).", "PBEsol relaxation (10 atoms, 192 k-points, 7 steps): 26 s on 4 vCPUs (Intel Xeon).", "PBEsol+SOC DFPT electron–phonon coupling with its ground state, Boltzmann resistivity and Eliashberg equations, 2 runs (10 atoms): 51 min (6×6×6 k-mesh, 3×3×3 q-mesh, 16×16×16 fine k- and q-mesh) and 75 min (216 k-points, 8-point q-mesh, 4,096-point fine k- and q-mesh) on 60 vCPUs (Intel Xeon).", "Together these used 126 vCPU-hours."]}}